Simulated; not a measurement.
{"formula": "SrCuSeF", "space_group": "P4/nmm", "property": "point defect", "of": {"defect": "N on Se's site"}, "method": {"name": "HSE06 supercell at one k-point, with the atoms held where r²SCAN left them after a search in PBEsol, and corrected for its size", "program": "VASP 6.6.1, with our DFT code for the band gap and the permittivities, and pydefect 0.10.1 for the correction", "known_error": "Only two deep acceptors' levels were checked, which were 0.06 and 0.13 eV deeper than measured."}, "notes": ["Charges from +1 to −1 were calculated, in a supercell of 64 atoms whose images lie 11.5 Å apart. There, at one mean-value k-point, away from Γ, VASP relaxed nine defect structures with PBEsol, and then, with r²SCAN, the best at each charge that the defect held. A relaxation stops, often at its first step in the second functional, once it is predicted to gain under 4 meV more in the first or 8 meV in the second, and that gain is counted. One that runs out of steps may have up to 50 meV left. The size correction (after Kumagai and Oba) uses a static permittivity of 11.5 to 12.7 by axis.", "Each charge's spin was chosen at a k-point that splits degenerate levels, and in PBEsol unless another came close there, so a higher one may be the true one. Only the nearest neighbours are listed, so longer bonds may be left out.", "The remaining notes are on the crystal's structure and ground state.", "r²SCAN puts Cu's and Ag's filled d levels too high, so such a compound's gap is typically 0.6 to 1.1 eV too narrow, and can close."], "caution": "Some of these results are doubtful; see the notes after them.", "values": {"host_band_gap_eV": 2.49, "stable_charges": null, "transition_levels": null}, "structure": {"origin_choice": 2, "cell": {"a": 4.05, "c": 8.846}, "sites": [["Sr", "2c", 0.25, 0.25, 0.3392], ["Cu", "2a", 0.75, 0.25, 0], ["Se", "2c", 0.25, 0.25, 0.8318], ["F", "2b", 0.75, 0.25, 0.5]], "relaxed_in": "r²SCAN", "starting_structure": "a calculated one from the Materials Project"}, "ground_state": {"method": "r²SCAN", "program": "our DFT code", "energy_above_hull_meV_per_atom": 0, "magnetic_order": "none"}, "notes_on_the_results": {"notes": ["VASP then ran HSE06 on two of the defect's structures and on the perfect cell, with the atoms held. Those are the states that were stable in r²SCAN or might become so, and the hybrid hasn't tested any other charge. The valence-band top is the perfect cell's highest level, moved by r²SCAN's step from its k-point to the true top, and the gap of 2.5 eV is HSE06's by our DFT code.", "A charge of +1 isn't counted, since its last carriers are probably the band's own, which only so small a cell holds near the defect.", "As the Fermi level rises through the gap, the defect's charge seems to go from +1 to −1. (+1/−1) isn't settled: at a charge of 0, the search for a trapped hole found only one that has at most a quarter of its orbital on any one atom, and whose depth this method can't give. Such a carrier can still be a small polaron that one atom shares with its neighbours. By r²SCAN or r²SCAN+rVV10, with the self-interaction taken out, most that we examined had over two thirds of their orbital on seven atoms. Whatever that state's energy, the charges +1 and −1 cross 0.48 eV above the valence-band top and 2.01 eV below the conduction-band bottom, so the acceptor level is at least that deep. The charge of +1 may not be stable at all, since the state at a charge of 0 may lie lower.", "Counting from the valence-band top, the study from r²SCAN's energies, in the same gap, has (+1/−1) unsettled at 0.46 eV. Not all of that study's levels are settled.", "At a charge of −1, it has 4 Cu at 1.99 to 2.06 Å and 4 Sr at 3.16 to 3.20 Å, where Se had 4 Cu at 2.51 Å and 4 Sr at 3.24 Å. At a charge of +1, with two unpaired electrons and 31% of the atoms' spin on one N, it has 4 Cu at 1.94 to 1.96 Å, where Se had 4 Cu at 2.51 Å and 4 Sr at 3.24 Å (of which 4 Sr are now 3.53 to 3.57 Å away), and lies 0.6 Å off the site.", "HSE06 often makes so wide a gap too narrow, by a few tenths of an eV or, in the widest, by over 2 eV, so levels may lie further from one edge or both than is given, and one just inside the true gap may be missed."]}, "run_times": {"this_property": ["Our DFT code, r²SCAN single point (8 atoms, 64 k-points): 6 s on 4 vCPUs (AMD EPYC).", "Our DFT code, HSE06 single point (8 atoms, 64 k-points): 15 s on 16 vCPUs (AMD EPYC).", "Our DFT code, r²SCAN single point with band energies (8 atoms, 128 k-points, bands at 4 k-points): 8 s on 4 vCPUs (AMD EPYC).", "Our DFT code, r²SCAN DFPT Γ-point phonons, permittivity and Born charges with their ground state (8 atoms, 100 k-points, further k-points of its own for the field's response): 36 s on 16 vCPUs (AMD EPYC).", "pydefect, finite-size charge corrections, 18 runs: 2 to 4 s each on 4 vCPUs, summing to 48 s.", "Its runs, timed or not, include those on the perfect crystal, and the semilocal search for the defect's structures."]}}